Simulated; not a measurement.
{"molecule": "SiH3(iBu)", "what": "How isobutylsilane ionises, takes up an electron and breaks into ions, in the gas", "formula": "C4H12Si", "ligands": {"iBu": "isobutyl"}, "about": "Each species is calculated as one molecule in vacuum, in its lowest form found. Molecules are chosen to fill series, and some have never been made.", "series": ["The ions of Si(iBu)X3, in the gas", "The ions of SiH3X, in the gas", "Ions by the loss of X from Si(iBu)X3, in the gas", "Ions by the loss of H from SiH3X, in the gas", "Ions by the loss of iBu from Si(iBu)X3, in the gas", "Ions by the loss of X from SiH3X, in the gas"], "method": {"program": "PySCF 2.15.1, with density fitting. Our own code converges most of its orbitals, by direct minimisation, moves the atoms, and does some of its sums in a faster order.", "structures": "Relaxed in ωB97X-D3(BJ) and def2-TZVP (def2-SVP on C and H past 12 atoms), with core potentials beyond Kr, and with diffuse s and p functions for an anion. Differences of its forces gave the harmonic vibrations. Hirshfeld's charges and spins rest on spherical, spin-restricted Hartree–Fock atoms in their ground configurations, with fractional fillings.", "search": "A neutral's shapes, conformers and spins were searched with the learned potential OrbMol-v2, and then with DFT. Each ion was relaxed in its likely spins, first in def2-SVP, from the neutral's structure, from forms that the potential proposed and, with up to 8 atoms, from stretched and bent ones. It's the lowest form that any start reached, even if its bonds changed. Other isomers weren't searched for, and may lie lower.", "energies": "Differences of single points on those structures, with all electrons and scalar relativity (X2C), in x2c-TZVPPall with diffuse s, p and d functions (on H, x2c-TZVPall with a diffuse s). Each electronic state is the lowest found in ωB97X-D3(BJ), and the other methods start from it. Open shells are unrestricted, and so is a singlet where that was found to lower it. The main method is ωB97M-V, whose VV10 term is added after convergence, and B2GP-PLYP is a double hybrid. Each species has the spin that is lowest in ωB97M-V, unless all three other functionals put another lower. PBE0, and r²SCAN more so, tend to spread a hole or an extra electron too widely, which makes such ions too stable. An anion counts only if it holds its electron, in ωB97M-V and at its own structure, since the energy of one that doesn't depends on the basis.", "CCSD(T)": "On BHandHLYP's determinant of the same state, in x2c-QZVPPall with diffuse s to f functions (on H, x2c-TZVPPall with diffuse s and p). The empty orbitals are cut to the natural ones with fillings over about 10⁻⁴, and MP2 adds the rest. The valence is correlated, with the outer core of groups 1 to 12 and the filled d shell of groups 13 and 14. It isn't extrapolated to a complete basis.", "shared_terms": "Every method's value includes the same spin–orbit shift, from two-component X2C with Boettger's screening, in a split-valence basis, with 30% exact and 70% non-collinear Slater exchange, whose spin part is scaled where a transition metal's spin would otherwise change. In tests that scaling itself lowered a state by up to 0.14 eV (2% of an ionisation energy), and which states had it isn't recorded. The shift can also miss much of a degenerate level's lowering, which matters most in small radicals of heavy metals. Adiabatic values and thresholds are for 0 K, with the same unscaled zero-point energies. Vertical ones have none. An affinity is positive where the anion lies below the neutral.", "neutrals_whose_search_was_refined_in_PBE0-D3(BJ)_in_dft": ["SiH3(iBu)", "SiH3", "iBu"]}, "checks_against_measurements": ["On 58 measured vertical ionisation energies of main-group molecules (all closed-shell, and mostly halides, hydrides and organics), ωB97M-V is off by a mean of 0.14 eV (1.3%), which passes the limit of 3% that was set beforehand, as do its trends. It had no case like this one, so this counts as unchecked.", "On 34 measured adiabatic ionisation energies of main-group molecules (mostly small hydrides, halides and alkyls, and none of Ga, In, Sn or Zn), ωB97M-V is off by a mean of 0.16 eV (1.6%), which passes the limit of 3% that was set beforehand, as do its trends. It had no case like this one, so this counts as unchecked.", "On 16 measured thresholds of dissociative ionisation (of halomethanes, three hydrides and three carbonyls), ωB97M-V is off by a mean of 0.25 eV (2.1%), which passes the limit of 3% that was set beforehand, as do its trends. It had no case like this one, so this counts as unchecked.", "Vertical affinities and the other thresholds have no check of their own."], "check_of_the_search": "120 of these molecules, of up to 25 atoms, were drawn at random and calculated again from other starts, with twice the search. Of 63 main-group ones, 59 kept their ionisation energies and adiabatic affinity within 0.05 eV (about 0.5% of an ionisation energy), and in 1 a value changed by over 0.2 eV or only one search found the ion. Of 57 with a transition metal, 54 kept their ionisation energies and adiabatic affinity within 0.05 eV (about 0.5% of an ionisation energy), and in none a value changed by over 0.2 eV or only one search found the ion.", "check_in_a_second_code": "Psi4 1.11 repeated ωB97M-V's single points for 56 small molecules drawn at random, from its own first guess and with no search for the electronic state. Of 99 adiabatic ionisation energies and affinities, 88 agree within 0.02 eV (about 0.2% of an ionisation energy, or 1% of an affinity), and 9 differ by over 0.1 eV. In 8 of those Psi4's total energies are the higher, as they would be if it stopped in a higher state. The median difference is 0.3 meV. ", "ionisation": {"vertical_ionisation_energy": {"eV": {"ωB97M-V": 10.55, "PBE0-D3(BJ)": 10.3, "r²SCAN-D4": 10.13, "B2GP-PLYP-D3(BJ)": 10.51, "CCSD(T)": 10.67}, "agreement": "They agree on its sign, and span 0.54 eV (5% of ωB97M-V's).", "of_which_eV": {"spin–orbit": 0.0}}, "adiabatic_ionisation_energy": {"eV": {"ωB97M-V": 9.51, "PBE0-D3(BJ)": 9.33, "r²SCAN-D4": 9.24, "B2GP-PLYP-D3(BJ)": 9.49, "CCSD(T)": 9.65}, "agreement": "They agree on its sign, and span 0.41 eV (4% of ωB97M-V's).", "of_which_eV": {"zero-point": -0.11, "spin–orbit": 0.0}}, "the_ion's_relaxation_from_the_neutral's_structure_in_ωB97M-V_eV": -0.93, "the_orbital_that_is_emptied_in_ωB97M-V": {"percent_on": {"C 2p": 62, "H 1s": 17, "Si 3p": 17}, "rms_radius_Å": 2.0, "without_that_electron_it_is_a": "doublet"}}, "attachment": {"notes": ["At the neutral's structure, SiH3(iBu)⁻ isn't bound in these calculations, so no vertical affinity is given.", "No form of SiH3(iBu)⁻ was found that holds its electron and lies less than 1 eV above SiH3(iBu), in ωB97X-D3(BJ) and without zero-point energy."]}, "breaking": {"a_threshold_is": "The least energy that an electron has to bring, for two parts at rest in their lowest forms. An ion can appear later than that, since no barrier or rate of breaking is calculated, and attachment happens only at the molecule's resonances, which aren't calculated either. A negative threshold means that the step gives out energy. To break a bond into neutrals or an ion pair, an electron usually has to excite the molecule first, which can take several eV more than the energy given. Only the breaks that are listed were calculated, and another, such as one within a ligand or the loss of H2 or HX, may need less.", "breaks": [{"parts": [{"species": "SiH2(iBu)", "name": "dihydrido(isobutyl)silicon", "spins": {"SiH2(iBu)": "doublet", "SiH2(iBu)⁺": "singlet", "SiH2(iBu)⁻": "singlet"}, "in_ωB97M-V_eV": {"adiabatic ionisation energy": 6.63, "adiabatic electron affinity": 1.31}}, {"species": "H", "name": "hydrogen atom", "spins": {"H": "doublet", "H⁺": "singlet", "H⁻": "singlet"}, "in_ωB97M-V_eV": {"adiabatic ionisation energy": 13.45, "adiabatic electron affinity": 0.76}}], "thresholds": [{"bond dissociation energy at 0 K": "SiH3(iBu) → SiH2(iBu) + H", "eV": {"ωB97M-V": 3.95, "PBE0-D3(BJ)": 3.71, "r²SCAN-D4": 3.72, "B2GP-PLYP-D3(BJ)": 3.83, "CCSD(T)": 3.92}, "agreement": "They agree on its sign, and span 0.24 eV (6% of ωB97M-V's).", "of_which_eV": {"zero-point": -0.27, "spin–orbit": 0.0}}, {"dissociative ionisation": "e⁻ + SiH3(iBu) → SiH2(iBu)⁺ + H + 2 e⁻", "eV": {"ωB97M-V": 10.58, "PBE0-D3(BJ)": 10.47, "r²SCAN-D4": 10.54, "B2GP-PLYP-D3(BJ)": 10.56, "CCSD(T)": 10.7}, "agreement": "They agree on its sign, and span 0.23 eV (2% of ωB97M-V's).", "of_which_eV": {"zero-point": -0.24, "spin–orbit": 0.0}, "dissociation_energy_of_SiH3(iBu)⁺_into_these_in_ωB97M-V_eV": 1.07}, {"dissociative ionisation": "e⁻ + SiH3(iBu) → SiH2(iBu) + H⁺ + 2 e⁻", "eV": {"ωB97M-V": 17.4, "PBE0-D3(BJ)": 17.34, "r²SCAN-D4": 17.32, "B2GP-PLYP-D3(BJ)": 17.4, "CCSD(T)": 17.52}, "agreement": "They agree on its sign, and span 0.20 eV (1% of ωB97M-V's).", "of_which_eV": {"zero-point": -0.27, "spin–orbit": 0.0}, "dissociation_energy_of_SiH3(iBu)⁺_into_these_in_ωB97M-V_eV": 7.89}, {"dissociative attachment": "e⁻ + SiH3(iBu) → SiH2(iBu)⁻ + H", "eV": {"ωB97M-V": 2.64, "PBE0-D3(BJ)": 2.57, "r²SCAN-D4": 2.61, "B2GP-PLYP-D3(BJ)": 2.71, "CCSD(T)": 2.65}, "agreement": "They agree on its sign, and span 0.14 eV (5% of ωB97M-V's).", "of_which_eV": {"zero-point": -0.33, "spin–orbit": 0.0}}, {"dissociative attachment": "e⁻ + SiH3(iBu) → SiH2(iBu) + H⁻", "eV": {"ωB97M-V": 3.19, "PBE0-D3(BJ)": 3.12, "r²SCAN-D4": 3.04, "B2GP-PLYP-D3(BJ)": 3.32, "CCSD(T)": 3.2}, "agreement": "They agree on its sign, and span 0.28 eV (9% of ωB97M-V's).", "of_which_eV": {"zero-point": -0.27, "spin–orbit": 0.0}}, {"ion pair": "e⁻ + SiH3(iBu) → SiH2(iBu)⁺ + H⁻ + e⁻", "eV": {"ωB97M-V": 9.82, "PBE0-D3(BJ)": 9.89, "r²SCAN-D4": 9.86, "B2GP-PLYP-D3(BJ)": 10.06, "CCSD(T)": 9.98}, "agreement": "They agree on its sign, and span 0.24 eV (2% of ωB97M-V's).", "of_which_eV": {"zero-point": -0.24, "spin–orbit": 0.0}}]}, {"parts": [{"species": "SiH3", "name": "silyl radical", "spins": {"SiH3": "doublet", "SiH3⁺": "singlet", "SiH3⁻": "singlet"}, "in_ωB97M-V_eV": {"adiabatic ionisation energy": 7.97, "adiabatic electron affinity": 1.45}}, {"species": "iBu", "name": "isobutyl radical", "spins": {"iBu": "doublet", "iBu⁺": "singlet", "iBu⁻": "singlet"}, "in_ωB97M-V_eV": {"adiabatic ionisation energy, to iBu⁺ (rearranged)": 6.35, "adiabatic electron affinity": 0.07}, "notes": ["iBu⁺ has 1 stretched or broken C–H bond (2.02 Å) and 1 new C–H contact at a bonding distance (1.12 Å)."]}], "thresholds": [{"bond dissociation energy at 0 K": "SiH3(iBu) → SiH3 + iBu", "eV": {"ωB97M-V": 3.66, "PBE0-D3(BJ)": 3.46, "r²SCAN-D4": 3.27, "B2GP-PLYP-D3(BJ)": 3.55, "CCSD(T)": 3.61}, "agreement": "They agree on its sign, and span 0.39 eV (11% of ωB97M-V's).", "of_which_eV": {"zero-point": -0.25, "spin–orbit": 0.0}}, {"dissociative ionisation": "e⁻ + SiH3(iBu) → SiH3⁺ + iBu + 2 e⁻", "eV": {"ωB97M-V": 11.64, "PBE0-D3(BJ)": 11.68, "r²SCAN-D4": 11.61, "B2GP-PLYP-D3(BJ)": 11.56, "CCSD(T)": 11.71}, "agreement": "They agree on its sign, and span 0.15 eV (1% of ωB97M-V's).", "of_which_eV": {"zero-point": -0.23, "spin–orbit": 0.0}, "dissociation_energy_of_SiH3(iBu)⁺_into_these_in_ωB97M-V_eV": 2.13}, {"dissociative ionisation": "e⁻ + SiH3(iBu) → SiH3 + iBu⁺ (rearranged) + 2 e⁻", "eV": {"ωB97M-V": 10.01, "PBE0-D3(BJ)": 9.9, "r²SCAN-D4": 9.75, "B2GP-PLYP-D3(BJ)": 10.01, "CCSD(T)": 10.2}, "agreement": "They agree on its sign, and span 0.45 eV (4% of ωB97M-V's).", "of_which_eV": {"zero-point": -0.25, "spin–orbit": 0.0}, "dissociation_energy_of_SiH3(iBu)⁺_into_these_in_ωB97M-V_eV": 0.5}, {"dissociative attachment": "e⁻ + SiH3(iBu) → SiH3⁻ + iBu", "eV": {"ωB97M-V": 2.22, "PBE0-D3(BJ)": 2.14, "r²SCAN-D4": 2.0, "B2GP-PLYP-D3(BJ)": 2.3, "CCSD(T)": 2.24}, "agreement": "They agree on its sign, and span 0.30 eV (14% of ωB97M-V's).", "of_which_eV": {"zero-point": -0.3, "spin–orbit": 0.0}}, {"dissociative attachment": "e⁻ + SiH3(iBu) → SiH3 + iBu⁻", "eV": {"ωB97M-V": 3.6, "PBE0-D3(BJ)": 3.53, "r²SCAN-D4": 3.36, "B2GP-PLYP-D3(BJ)": 3.56, "CCSD(T)": 3.51}, "agreement": "They agree on its sign, and span 0.24 eV (7% of ωB97M-V's).", "of_which_eV": {"zero-point": -0.3, "spin–orbit": 0.0}}, {"ion pair": "e⁻ + SiH3(iBu) → SiH3⁻ + iBu⁺ (rearranged) + e⁻", "eV": {"ωB97M-V": 8.57, "PBE0-D3(BJ)": 8.58, "r²SCAN-D4": 8.48, "B2GP-PLYP-D3(BJ)": 8.76, "CCSD(T)": 8.82}, "agreement": "They agree on its sign, and span 0.34 eV (4% of ωB97M-V's).", "of_which_eV": {"zero-point": -0.3, "spin–orbit": 0.0}}]}], "notes": ["In ωB97M-V the lowest dissociative ionisation here is e⁻ + SiH3(iBu) → SiH3 + iBu⁺ (rearranged) + 2 e⁻, at 10.01 eV. It's the lowest in the other methods too.", "Of the thresholds given, the lowest whose ion keeps its own bonds is e⁻ + SiH3(iBu) → SiH2(iBu)⁺ + H + 2 e⁻, at 10.58 eV.", "In ωB97M-V the lowest dissociative attachment here is e⁻ + SiH3(iBu) → SiH3⁻ + iBu, at 2.22 eV. It's the lowest in the other methods too."]}, "structures": [{"species": "SiH3(iBu)", "spin": "singlet", "in_ωB97X-D3(BJ)": {"parts": [{"part": "Si", "count": 1, "Hirshfeld_charge_e": 0.3}, {"part": "H", "count": 3, "distances_Å": {"Si–H": 1.488}, "Hirshfeld_charge_e": -0.08}, {"part": "iBu", "count": 1, "distances_Å": {"Si–C": 1.876}, "Hirshfeld_charge_e": -0.05}], "angles_degrees": {"C–Si–H": [110, 112], "H–Si–H": [108, 109]}, "zero_point_energy_eV": 4.026, "atoms_Å": "Si 0.000 0.000 0.000; H 0.440 -0.346 -1.379; H -1.485 0.108 -0.009; H 0.387 -1.119 0.904; C 2.735 2.870 1.548; C 2.244 1.529 0.994; C 3.116 1.074 -0.180; C 0.756 1.607 0.605; H 3.786 2.808 1.875; H 2.668 3.657 0.777; H 2.130 3.193 2.410; H 2.340 0.775 1.797; H 3.012 1.764 -1.035; H 2.840 0.066 -0.532; H 4.180 1.047 0.104; H 0.612 2.378 -0.174; H 0.164 1.941 1.474"}}, {"species": "SiH3(iBu)⁺", "spin": "doublet", "⟨S²⟩_in_ωB97M-V": 0.75, "starts_relaxed": {"by the learned potential": 24, "by DFT": 3}, "in_ωB97X-D3(BJ)": {"parts": [{"part": "Si", "count": 1, "Hirshfeld_charge_e": 0.5, "Hirshfeld_spin": 0.23}, {"part": "H", "count": 3, "distances_Å": {"Si–H": 1.474}, "Hirshfeld_charge_e": -0.02, "Hirshfeld_spin": 0.02}, {"part": "iBu", "count": 1, "distances_Å": {"Si–C": 2.079}, "Hirshfeld_charge_e": 0.57, "Hirshfeld_spin": 0.72}], "angles_degrees": {"C–Si–H": [100, 103], "H–Si–H": [116]}, "zero_point_energy_eV": 3.919, "atoms_Å": "Si 0.000 0.000 0.000; H 0.939 -1.048 0.440; H -1.151 0.246 0.886; H -0.280 0.047 -1.445; C 0.076 3.059 -1.566; C 0.370 2.869 -0.084; C -0.770 3.257 0.849; C 1.182 1.684 0.298; H -0.804 2.463 -1.860; H 0.927 2.770 -2.201; H -0.168 4.111 -1.772; H 1.242 3.570 0.164; H -0.513 3.105 1.908; H -1.035 4.314 0.704; H -1.672 2.666 0.616; H 2.020 1.412 -0.364; H 1.403 1.548 1.369"}}], "run_times": ["ωB97X-D3(BJ) relaxations of a neutral species, with its vibrations, and its single points in four functionals and with spin–orbit coupling, and its ions at that structure, its Hartree–Fock orbitals and its dipole in small fields, in PySCF, 5 runs (1 to 17 atoms): 6 to 581 s each on 4 vCPUs (AMD EPYC, Intel Xeon).", "CCSD(T) in a quadruple-zeta basis, in PySCF, 12 runs (13 to 17 atoms): 42 to 1,310 s each on 8 vCPUs (AMD EPYC, Intel Xeon).", "search over the ions' shapes, conformers and spins, with the learned potential OrbMol-v2, 4 runs (4 to 17 atoms): 14 to 224 s each on 4 vCPUs (AMD EPYC).", "ωB97X-D3(BJ) relaxations of a cation, with its vibrations, and its single points in four functionals and with spin–orbit coupling, in PySCF, 5 runs (1 to 17 atoms): 4 to 727 s each on 4 vCPUs (AMD EPYC).", "ωB97X-D3(BJ) relaxations of an anion, in PySCF (17 atoms): 176 s on 4 vCPUs (AMD EPYC).", "search over shapes, conformers and spins, with the learned potential OrbMol-v2 (16 atoms): 26 s on 4 vCPUs (Intel Xeon).", "ωB97X-D3(BJ) relaxations of an anion, with its vibrations, and its single points in four functionals and with spin–orbit coupling, in PySCF, 4 runs (1 to 16 atoms): 4 to 493 s each on 4 vCPUs (AMD EPYC).", "CCSD(T) in a quadruple-zeta basis, in PySCF, 6 runs (1 to 4 atoms): 4 to 25 s each on 4 vCPUs (AMD EPYC)."]}